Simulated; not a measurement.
{"fragment": "Ni(CH2CHCH)", "formula": "NiC3H4", "face": "Ni(111)", "about": "Part of a network of reactions for the thermal atomic layer deposition of Ni on itself. The slab was cut from the crystal at rev-vdW-DF2's lattice (a = 3.497 Å), and is 6.1 Å thick, with its lowest 50% of atoms held. It's a magnet in rev-vdW-DF2, with up to 0.7 μB on an atom, and the learned potentials that proposed its structures take no spin. In rev-vdW-DF2's tests of this slab with Cl, CO and an adatom, a finer k-mesh than the energies' moved an energy of adsorption by up to 0.01 eV (0.8%), a wider cell (where the site was the same) by 0.007 eV (0.4%), and more held layers by 0.01 eV (0.6%), where the percentages are of those energies' mean size. r²SCAN+rVV10 makes the clean slab a stronger magnet than rev-vdW-DF2 does (0.81 μB an atom against 0.65), and can stand apart on it: counted from CH₄ and H₂, it puts a C atom 0.48 eV higher, against at most 0.13 on the pure metals without spin.", "method": "Plane-wave PAW DFT. rev-vdW-DF2 made the structures and vibrations, from starts that learned potentials proposed, and r²SCAN+rVV10, optB88-vdW and RPBE are single points on those structures. optB88-vdW is close kin to rev-vdW-DF2, so their agreement shows little, and RPBE has no dispersion, so it binds large fragments too weakly. A star marks what is adsorbed. Each fragment is alone in its cell on a clean face, where a film that grows is crowded and rough. Energies are electronic, with no zero-point energy unless they say so. The slab is Ni64, with its lowest 32 atoms held, in a cell of 0.85 nm² by 22.5 Å, with a dipole correction. Its k-mesh is 2×2 shifted for structures and 3×3 shifted for energies, which are extrapolated from a Gaussian smearing of 0.2 eV. Each energy had a search for lower electronic states. rev-vdW-DF2's also tested for a magnet, and the other methods have spin only where it found one. Free molecules and solids were relaxed in rev-vdW-DF2 too, in cells and meshes of their own, and each method has one cutoff for them and the slab. Atoms count as bonded within 1.22 times the sum of their covalent radii plus 0.1 Å, and hollows of different stacking aren't told apart. Wavenumbers are with the slab held still, so by the reduced mass the stretch of a bond to one of its atoms is too low, by up to about half where that atom is much the lighter.", "search": "The learned potential PET-MAD relaxed 112 starts, which were made by docking it at random sites. It then tried 64 changes to the lowest. Another learned potential relaxed 144 more starts. DFT relaxed 5 of the proposed structures.", "known_errors": ["Against 9 binding energies of H, O and small molecules on Ru, Rh and Ir, derived from measurements, the mean absolute error was 0.33 eV (29% of the mean size) in rev-vdW-DF2, 0.49 (43%) in r²SCAN+rVV10, 0.33 (29%) in optB88-vdW and 0.29 (25%) in RPBE. In rev-vdW-DF2, all of them were too strong. RPBE's error is mostly that of NH₃ and two alkanes, which it binds too weakly or not at all. In rev-vdW-DF2, 7 differences between them of over 0.2 eV (0.61 on average) were 25% off, and 100% had the right sign. So rev-vdW-DF2 missed our pass mark (0.2 eV and 25%, with differences under 50% off and 85% right in sign). Trends between faces are barely tested. No measured case had a halogen, a precursor or a large ligand, or was on Mo or a compound.", "In all 26 whole reactions that were checked against tabulated enthalpies (of metal halides, carbonyls and RuO₄), all four methods put the way from the gaseous precursor to the film too far uphill, by a mean 1.6 to 1.9 eV a molecule (47% to 57% of the mean size). Their spread doesn't show this error, and how it's shared among the steps is unknown.", "A random 75 early fragments were searched again, about three times as hard and from another seed. In rev-vdW-DF2 that found a state over 0.1 eV lower (3% of a mean formation energy) in 6 of them, by at most 0.8 eV. The larger ones among them had had about 50 to 65 starts on PET-MAD, where later ones have 112."], "first_starts_that_became_something_else_on_PET-MAD": {"Ni(CHCHCH)* + H*": 2}, "formation_energy_eV": {"reaction": "Ni(solid) + 3 CH4(g) → Ni(CH2CHCH)* + 4 H2(g)", "rev-vdW-DF2": 3.53, "r²SCAN+rVV10": 3.89, "optB88-vdW": 3.61, "RPBE": 4.81, "range": "1.28 eV, 32% of their mean size (0.36 eV without RPBE)", "signs": "agree"}, "in_rev-vdW-DF2": {"bonded": "Ni to 3 Ni; C to 2 Ni (×2); C to 1 Ni; H to 1 Ni", "bonds_to_the_slab_Å": {"Ni1–Ni(s)": [2.3, 2.34, 2.39], "C2–Ni(s)": [2.0, 2.08], "C4–Ni(s)": [2.01], "C6–Ni(s)": [2.12, 2.15], "H7–Ni(s)": [1.83]}, "own_bonds_Å": {"Ni1–C2": 1.95, "C2–H3": 1.14, "C2–C4": 1.45, "C4–H5": 1.1, "C4–C6": 1.44, "C6–H7": 1.14, "C6–H8": 1.1}, "bader_charge_e": -0.38, "bader_charges_e": {"Ni1": 0.2, "C2": -0.41, "H3": 0.04, "C4": -0.09, "H5": 0.05, "C6": -0.24, "H7": 0.03, "H8": 0.04}, "work_function_eV": {"clean": 5.33, "with_it": 4.37}, "d_band_centre_of_the_bonded_atoms_when_clean_eV": -1.46, "moment_of_the_cell_μB": {"clean": 41.45, "with_it": 40.71}, "largest_move_of_a_slab_atom_Å": 0.13, "wavenumbers_cm-1": "98 105 152 184 216 301 342 359 431 512 608 700 829 934 989 1013 1132 1162 1322 1354 2558 2620 2991 3015", "poses_and_their_eV_above_it_on_the_structures_mesh": [["Ni to 3 Ni; C to 2 Ni (×2); C to 1 Ni; H to 1 Ni", 0.0], ["Ni to 3 Ni; C to 3 Ni; H to 1 Ni", 0.03], ["Ni to 3 Ni; C to 1 Ni (×2); C to 3 Ni; H to 1 Ni", 0.08], ["Ni to 3 Ni; C to 3 Ni; C to 1 Ni (×2)", 0.08], ["Ni to 3 Ni; C to 2 Ni; C to 1 Ni (×2)", 0.13]], "structure_Å": "Ni1 0.00 0.00 1.84; C2 1.03 -1.64 1.59; H3 1.97 -1.14 1.98; C4 0.94 -3.01 2.05; H5 1.73 -3.39 2.71; C6 -0.18 -3.87 1.76; H7 -1.20 -3.37 1.85; H8 -0.19 -4.84 2.29; Ni(s) -1.35 0.78 0.03; Ni(s) -0.09 -1.34 -0.03; Ni(s) 1.16 0.84 0.00; Ni(s) 2.40 -1.35 0.06; Ni(s) 1.16 -3.53 0.12; Ni(s) -1.36 -3.52 0.04"}, "run_times": ["a search for a fragment's poses with the learned potential PET-MAD (72 atoms): 658 s on 16 vCPUs (AMD EPYC).", "relaxations with a learned potential, and not DFT (72 atoms): 29 s on one shared H100.", "rev-vdW-DF2 relaxation of a slab, 6 runs (64 to 72 atoms): 78 to 452 s each on 16 vCPUs (AMD EPYC, Intel Xeon).", "rev-vdW-DF2 single point on a slab, with a search for lower electronic states, 4 runs (64 to 72 atoms): 132 to 174 s each on 16 vCPUs (AMD EPYC, Intel Xeon).", "r²SCAN+rVV10 single point on a slab, with a search for lower electronic states, 2 runs (64 to 72 atoms): 550 to 711 s each on 16 vCPUs (Intel Xeon).", "optB88-vdW single point on a slab, with a search for lower electronic states, 2 runs (64 to 72 atoms): 158 to 169 s each on 16 vCPUs (AMD EPYC).", "RPBE single point on a slab, with a search for lower electronic states, 2 runs (64 to 72 atoms): 150 to 316 s each on 16 vCPUs (AMD EPYC, Intel Xeon).", "rev-vdW-DF2 force constants of an adsorbate by finite differences in the DFT code, 2 runs (72 atoms): 863 to 1,003 s each on 16 vCPUs (AMD EPYC, Intel Xeon)."]}